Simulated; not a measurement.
{"formula": "Zn8Se7S", "space_group": "F-43m", "property": "barrier to an ion's migration", "of": {"ion": "S", "charge": -2, "mechanism": "vacancy", "path": "the easiest"}, "method": {"name": "r²SCAN in a supercell, on paths from nudged elastic bands in the learned potential PET-MAD", "program": "The DFT code, with UPET 0.3.1 and ASE 3.30 for the paths", "known_error": "For doubly charged ions in crystals without moments we have compared only four barriers with measurements, which plain r²SCAN missed by 0.1 to 0.3 eV, three of them too low."}, "notes": ["The remaining notes are on the crystal's structure and ground state.", "The gap in r²SCAN is typically 20 to 30% too narrow, by our tests."], "values": {"barrier_eV": null}, "structure": {"cell": {"a": 11.264}, "sites": [["Zn", "16e", 0.1252, 0.1252, 0.1252], ["Zn", "16e", 0.6216, 0.6216, 0.6216], ["Se", "4a", 0, 0, 0], ["Se", "24g", 0.5006, 0.25, 0.25], ["S", "4b", 0.5, 0.5, 0.5]], "relaxed_in": "r²SCAN", "starting_structure": "an ordered model of a disordered alloy, made by putting other elements into a structure from the Materials Project or the Crystallography Open Database and relaxing it with the learned potential PET-OMat"}, "ground_state": {"method": "r²SCAN", "program": "dft", "energy_above_hull_meV_per_atom": 5, "magnetic_order": "none"}, "notes_on_the_results": {"notes": ["No barrier is given, since with the charge of S as a simple ion, the vacancy's supercell has no gap left, so either that isn't its charge or the supercell is too small.", "The search ran in the learned potential PET-MAD, in a supercell of 64 atoms that repeats every 11.3 Å, with the crystal's lattice held. The vacancy is made by removing S²⁻, against a uniform background charge.", "Energies are counted from the vacancy's lowest form, and the potential's values, with the same correction for the cell's size, are in brackets. Those come from structures that the potential relaxed and DFT didn't. The hop calculated in r²SCAN is one of 7.96 Å along ⟨110⟩, with its saddle at 5.29 eV (6.38).", "DFT's steps broke off before they had settled the saddle at 5.29 eV, so that energy is only the last step's, and is no result. The potential's own energies, on structures that it relaxed and DFT didn't, give 6.38 eV. Taken as they stand, DFT's give a path in all three directions at 5.29 eV, which includes +0.28 eV for the cell's size, from structures that the potential relaxed and DFT didn't. That figure comes from a run that broke down, so it is no result.", "In the supercell the potential has 6.10 eV for the saddle that limits its own easiest path, and on the same structures, with no atom moved, a second potential, PET-OMat, has 5.55 eV."]}, "run_times": {"this_property": ["The learned potential PET-MAD, relaxations and nudged elastic bands for a vacancy's hops (63 atoms, at least 1 path, minima and saddles relaxed again with 255 atoms): 14 min on 16 vCPUs (AMD EPYC).", "The learned potential PET-MAD, finite-difference Hessian to precondition DFT's steps, 2 runs (63 atoms): 58 to 63 s each on 4 vCPUs (AMD EPYC).", "r²SCAN single point, 13 runs (63 atoms, 1 k-point, charged cell): 26 to 53 s each on 4 vCPUs, summing to 8.4 min.", "Together these used 4.3 vCPU-hours."]}}